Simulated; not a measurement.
{"material": "amorphous SiO₂/largely crystalline HfO₂ with an oxide layer of 75% Ge and 25% Nb", "family": "dipole layers between amorphous silica and largely crystalline hafnia", "design": {"dopant": "Nb", "codopant": "Ge", "share": 75}, "added_cations_1e14_per_cm2": {"Ge": 5.44, "Nb": 1.81}, "method": "Learned potentials made this structure. NEP89 quenched the two films, and PET-MAD relaxed them, and then, with every mass set to 25 u, melted the middle of the stack at 5000 K, held it at 3200 K for 4.5 ps, cooled it to 1400 K in 9 ps and then to 100 K, and relaxed it. r²SCAN at 500 eV (PAW, Γ point, dipole correction) then relaxed it for up to 12 steps, towards 0.12 eV/Å. Atoms tagged 0 stayed where the potentials put them, and those tagged 2 moved as one body. The undoped stacks' and crystalline oxides' values were calculated beforehand in the DFT code, with the same PAW files. A threshold shift is the vacuum step of a blank, which is the same stack with a layer of HfO₂, less this stack's.", "check_against_measurements": "This method missed its check: for six elements, differences between mean shifts were 0.32 V off, where 0.25 was allowed and predicting no change gives 0.44. That supports a large change's direction, and not its size. The other quantities are unchecked. No measured shift was compared for Ge. No measured shift was compared for Nb.", "limits": "There is no silicon channel, gate metal or fixed charge, and the layer was put at the interface by hand. The potentials have no explicit long-range electrostatics. PET-MAD's energies favour large dipoles more than r²SCAN's do, so it probably exaggerates differences between layers. The slab's free faces can set its gap. The melt's height is fixed by an assumed volume for each oxide, which the added thickness mostly repeats.", "note": "This is one small glass. Its step scatters from glass to glass by 0.6 to 1.2 V, depending on the layer, so only the mean of many is a prediction. A state's shares are as the DFT code divides it among the atoms, and another division would give other shares.", "zero_of_the_shifts": "The blank only adds HfO₂ to HfO₂, which should shift nothing, yet its vacuum step lies 0.26 ± 0.05 V from that of the stack with no layer, for an unknown cause. So the zero of these shifts is unsure by about that much, and those from the blank were mostly more negative than the measured ones. This layer's mean shift is negative from the blank and positive from the stack with no layer, so the calculation doesn't show which way it moves a threshold.", "threshold_shift_of_all_cells_V": {"mean": -0.084, "standard_error": 0.078, "cells": 128, "mean_from_the_stack_with_no_layer": 0.18}, "r2SCAN": {"vacuum_step_hafnia_less_silica_eV": -0.331, "slab_gap_eV": 3.32, "highest_filled_state_shares": {"O": 0.95, "Si": 0.0, "Hf": 0.04, "Nb": 0.0, "Ge": 0.0}, "lowest_empty_state_shares": {"O": 0.34, "Si": 0.0, "Hf": 0.07, "Nb": 0.57, "Ge": 0.02}, "threshold_shift_V": -1.257, "largest_force_left_eV_per_angstrom": 0.059, "dopants": {"Ge": {"effective_coordination_number": 4.23, "oxygen_bond_angstrom": 1.78, "share_of_its_oxygens_on_Si": 0.32, "share_of_its_oxygens_on_Hf": 0.64}, "Nb": {"effective_coordination_number": 4.31, "oxygen_bond_angstrom": 1.895, "share_of_its_oxygens_on_Si": 0.1, "share_of_its_oxygens_on_Hf": 0.8}}, "Si_O_Si_bridges": 42, "oxygens_on_one_Si": 12, "O_O_bonds": 0}, "structure_from_the_learned_potentials": {"cell_angstrom": [10.5, 10.5, 29.0], "elements": "O Si O O Si O O O O O O O Si Si O O Si Si O O Si O O O O O O Si Si O Si Si O Si Si Si O Si O O O Si Si O O O O O Si Si O O Si Si O O O O O O Si O O O O Si O O O O Si O O O O Hf O O Hf O O O O O O O Hf O O O O O O Hf O O O O Hf O O O Hf Hf O O Hf Hf O O O O O O O O Hf O Hf O Hf Hf O Hf O Hf O Hf O Hf Hf O Hf O O Hf O Hf Hf O O Hf O Hf Nb O O O O O O Ge Ge O Ge O O O Ge O O O Ge O O O Ge Nb O", "tags": "1110101000100111000001001001111110110001010111110001001000010100101100101222221122111122212121221122121111222111111212221222212121112121222112111111111111111111111111111", "positions_angstrom": [[10.033, 7.955, 16.381], [2.161, 6.888, 10.753], [0.201, 4.179, 12.302], [10.174, 3.996, 5.088], [4.34, 3.488, 14.13], [6.128, 1.006, 5.566], [5.294, 1.655, 9.73], [4.032, 7.667, 8.19], [0.287, 7.834, 7.404], [8.171, 8.088, 7.754], [3.418, 0.862, 11.612], [9.475, 1.37, 5.48], [5.433, 10.312, 6.461], [3.236, 4.683, 9.389], [9.76, 8.451, 9.736], [0.876, 1.974, 11.273], [9.619, 8.668, 8.154], [2.504, 10.096, 6.722], [2.319, 4.42, 5.467], [2.261, 8.677, 5.92], [0.765, 8.012, 5.86], [6.804, 6.954, 9.748], [1.303, 0.606, 6.349], [10.314, 9.224, 5.249], [8.618, 6.926, 11.665], [5.412, 8.695, 6.143], [7.575, 3.194, 5.39], [0.117, 9.343, 15.749], [4.769, 0.587, 10.827], [4.573, 4.921, 10.352], [7.115, 7.385, 11.251], [7.51, 0.08, 11.24], [10.208, 4.008, 9.676], [4.936, 7.294, 6.886], [4.607, 5.676, 11.839], [0.706, 3.559, 10.878], [6.409, 2.52, 7.693], [6.594, 1.3, 8.754], [6.242, 6.45, 7.333], [2.251, 3.755, 10.313], [8.523, 5.543, 8.312], [9.941, 7.745, 11.188], [10.264, 0.127, 6.133], [7.332, 9.0, 11.239], [1.272, 0.433, 19.507], [0.28, 0.219, 16.591], [5.877, 6.716, 12.038], [7.774, 0.818, 9.794], [9.132, 2.937, 5.797], [0.816, 5.0, 5.721], [6.099, 10.469, 7.944], [2.446, 8.406, 10.347], [6.217, 2.586, 6.068], [9.75, 4.507, 8.186], [2.394, 6.059, 9.389], [9.269, 3.171, 7.401], [0.504, 5.069, 7.319], [4.152, 6.164, 6.009], [0.719, 6.55, 5.156], [4.634, 9.647, 10.057], [3.755, 4.588, 6.24], [3.195, 6.48, 11.917], [2.544, 9.824, 8.314], [3.454, 4.271, 7.803], [0.635, 6.676, 11.199], [7.463, 6.754, 8.326], [6.018, 5.695, 18.907], [8.603, 0.624, 12.371], [3.888, 0.28, 6.32], [4.923, 3.544, 5.741], [3.483, 8.86, 9.202], [9.679, 10.195, 7.596], [1.297, 4.095, 20.118], [2.68, 2.437, 21.892], [10.455, 2.429, 22.086], [4.085, 7.679, 22.382], [2.713, 0.68, 23.842], [7.964, 0.681, 23.843], [8.541, 6.314, 16.028], [2.775, 4.191, 18.02], [10.448, 5.926, 22.091], [7.958, 4.18, 23.857], [8.654, 4.235, 20.172], [4.178, 9.037, 18.41], [6.555, 8.02, 19.573], [6.58, 10.137, 14.438], [9.332, 4.176, 22.382], [2.709, 4.178, 23.852], [0.274, 0.674, 23.901], [3.629, 0.358, 16.691], [2.672, 5.923, 21.894], [4.621, 8.432, 15.713], [7.922, 5.924, 21.896], [7.796, 6.045, 19.766], [7.931, 2.44, 21.896], [10.455, 9.424, 22.083], [7.04, 4.798, 16.212], [0.931, 5.934, 18.04], [1.422, 2.428, 23.474], [7.961, 7.677, 23.847], [9.533, 9.619, 18.526], [5.52, 7.684, 23.912], [4.772, 4.312, 17.673], [7.949, 9.559, 19.756], [1.723, 8.768, 17.874], [3.885, 4.232, 20.237], [4.085, 4.18, 22.381], [6.673, 2.432, 23.479], [5.201, 9.428, 22.09], [2.948, 2.768, 13.572], [9.087, 0.741, 20.354], [6.629, 0.694, 19.658], [9.068, 7.7, 20.245], [1.075, 2.337, 18.006], [9.555, 9.76, 14.564], [0.27, 7.677, 23.906], [0.978, 4.113, 17.052], [5.524, 0.68, 23.904], [9.336, 7.675, 22.379], [5.518, 4.18, 23.91], [5.027, 0.507, 18.412], [4.09, 0.682, 22.378], [2.709, 7.677, 23.849], [6.668, 5.929, 23.482], [5.206, 2.432, 22.089], [7.947, 2.34, 19.798], [5.198, 5.932, 22.095], [2.564, 2.63, 19.617], [2.679, 9.427, 21.893], [2.369, 5.703, 19.683], [2.503, 9.29, 19.774], [8.726, 6.528, 18.076], [1.421, 9.424, 23.474], [3.884, 6.338, 17.985], [7.931, 9.427, 21.894], [10.452, 7.669, 18.499], [0.267, 4.176, 23.908], [9.342, 0.676, 22.376], [6.671, 9.429, 23.476], [4.362, 2.383, 18.339], [6.475, 9.898, 17.354], [1.417, 5.924, 23.478], [3.873, 7.51, 20.31], [7.173, 1.472, 14.053], [3.081, 9.167, 16.494], [3.804, 0.539, 20.125], [6.794, 3.26, 18.307], [0.93, 3.963, 15.083], [7.099, 1.766, 15.98], [1.099, 0.674, 13.478], [4.63, 4.734, 13.122], [2.151, 1.673, 12.486], [10.069, 4.125, 13.977], [4.339, 3.926, 15.699], [10.131, 10.352, 13.05], [8.814, 2.876, 14.329], [1.653, 9.016, 15.221], [5.574, 2.485, 13.81], [5.022, 7.322, 18.956], [1.313, 7.598, 20.046], [7.234, 7.666, 15.626], [9.026, 1.91, 18.104], [0.017, 0.797, 18.239], [9.477, 4.343, 16.857], [10.428, 8.966, 12.104], [9.337, 5.665, 14.34], [6.299, 9.104, 15.799], [7.914, 3.236, 16.756], [6.089, 0.6, 11.852]]}, "structure_after_r2SCAN": {"cell_angstrom": [10.5, 10.5, 29.0], "elements": "O Si O O Si O O O O O O O Si Si O O Si Si O O Si O O O O O O Si Si O Si Si O Si Si Si O Si O O O Si Si O O O O O Si Si O O Si Si O O O O O O Si O O O O Si O O O O Si O O O O Hf O O Hf O O O O O O O Hf O O O O O O Hf O O O O Hf O O O Hf Hf O O Hf Hf O O O O O O O O Hf O Hf O Hf Hf O Hf O Hf O Hf O Hf Hf O Hf O O Hf O Hf Hf O O Hf O Hf Nb O O O O O O Ge Ge O Ge O O O Ge O O O Ge O O O Ge Nb O", "tags": "1110101000100111000001001001111110110001010111110001001000010100101100101222221122111122212121221122121111222111111212221222212121112121222112111111111111111111111111111", "positions_angstrom": [[9.736, 7.7, 16.195], [2.169, 6.863, 10.764], [0.105, 3.993, 12.224], [10.174, 3.996, 5.088], [4.252, 3.401, 14.034], [6.128, 1.006, 5.566], [5.281, 1.634, 9.723], [4.032, 7.667, 8.19], [0.287, 7.834, 7.404], [8.171, 8.088, 7.754], [3.426, 0.772, 11.642], [9.475, 1.37, 5.48], [5.433, 10.312, 6.461], [3.237, 4.664, 9.394], [9.766, 8.42, 9.724], [0.904, 1.85, 11.114], [9.619, 8.668, 8.154], [2.504, 10.096, 6.722], [2.319, 4.42, 5.467], [2.261, 8.677, 5.92], [0.765, 8.012, 5.86], [6.824, 6.878, 9.76], [1.303, 0.606, 6.349], [10.314, 9.224, 5.249], [8.632, 6.977, 11.698], [5.412, 8.695, 6.143], [7.575, 3.194, 5.39], [-0.157, 9.088, 15.601], [4.761, 0.552, 10.817], [4.567, 4.894, 10.362], [7.122, 7.366, 11.248], [7.528, 0.042, 11.153], [10.203, 3.973, 9.643], [4.936, 7.294, 6.886], [4.618, 5.65, 11.853], [0.694, 3.452, 10.813], [6.409, 2.52, 7.693], [6.594, 1.3, 8.754], [6.242, 6.45, 7.333], [2.238, 3.722, 10.281], [8.523, 5.543, 8.312], [9.975, 7.737, 11.185], [10.264, 0.127, 6.133], [7.298, 8.978, 11.113], [0.929, 0.15, 19.354], [-0.005, -0.046, 16.448], [5.887, 6.696, 12.036], [7.8, 0.833, 9.742], [9.132, 2.937, 5.797], [0.816, 5.0, 5.721], [6.099, 10.469, 7.944], [2.447, 8.381, 10.345], [6.217, 2.586, 6.068], [9.75, 4.507, 8.186], [2.403, 6.043, 9.394], [9.269, 3.171, 7.401], [0.504, 5.069, 7.319], [4.152, 6.164, 6.009], [0.719, 6.55, 5.156], [4.637, 9.623, 10.036], [3.755, 4.588, 6.24], [3.209, 6.457, 11.921], [2.544, 9.824, 8.314], [3.454, 4.271, 7.803], [0.641, 6.637, 11.198], [7.463, 6.754, 8.326], [5.681, 5.425, 18.772], [8.606, 0.547, 12.276], [3.888, 0.28, 6.32], [4.923, 3.544, 5.741], [3.472, 8.848, 9.201], [9.679, 10.195, 7.596], [0.967, 3.823, 19.942], [2.315, 2.152, 21.701], [10.089, 2.144, 21.896], [3.719, 7.393, 22.192], [2.347, 0.395, 23.652], [7.599, 0.396, 23.653], [8.253, 6.085, 15.828], [2.454, 3.916, 17.87], [10.083, 5.64, 21.9], [7.593, 3.894, 23.667], [8.319, 3.956, 19.981], [3.866, 8.754, 18.224], [6.226, 7.757, 19.349], [6.333, 9.915, 14.219], [8.966, 3.891, 22.192], [2.343, 3.892, 23.662], [-0.092, 0.389, 23.711], [3.28, 0.083, 16.525], [2.306, 5.638, 21.704], [4.331, 8.213, 15.477], [7.556, 5.638, 21.706], [7.479, 5.762, 19.575], [7.566, 2.154, 21.706], [10.09, 9.138, 21.893], [6.803, 4.565, 15.966], [0.609, 5.666, 17.873], [1.057, 2.143, 23.284], [7.596, 7.391, 23.657], [9.201, 9.343, 18.344], [5.154, 7.398, 23.721], [4.453, 4.041, 17.614], [7.616, 9.281, 19.574], [1.413, 8.475, 17.683], [3.566, 3.958, 20.036], [3.719, 3.895, 22.191], [6.308, 2.146, 23.288], [4.836, 9.143, 21.9], [2.84, 2.824, 13.384], [8.744, 0.467, 20.16], [6.297, 0.414, 19.454], [8.72, 7.417, 20.052], [0.75, 2.056, 17.86], [9.347, 9.582, 14.384], [-0.096, 7.392, 23.716], [0.683, 3.836, 16.915], [5.159, 0.395, 23.714], [8.971, 7.389, 22.189], [5.152, 3.894, 23.72], [4.695, 0.228, 18.222], [3.725, 0.396, 22.188], [2.344, 7.391, 23.659], [6.303, 5.644, 23.292], [4.84, 2.147, 21.899], [7.598, 2.059, 19.607], [4.832, 5.646, 21.905], [2.213, 2.331, 19.445], [2.314, 9.142, 21.703], [2.028, 5.431, 19.516], [2.166, 9.016, 19.587], [8.406, 6.245, 17.876], [1.056, 9.139, 23.284], [3.563, 6.075, 17.795], [7.566, 9.142, 21.704], [10.13, 7.39, 18.323], [-0.098, 3.89, 23.718], [8.976, 0.391, 22.186], [6.306, 9.143, 23.286], [4.027, 2.092, 18.188], [6.135, 9.666, 17.124], [1.052, 5.638, 23.288], [3.532, 7.231, 20.122], [6.984, 1.258, 13.896], [2.784, 8.886, 16.302], [3.463, 0.248, 19.942], [6.471, 3.014, 18.108], [0.723, 3.693, 14.957], [6.898, 1.482, 15.816], [1.007, 0.704, 13.46], [4.659, 4.7, 13.128], [2.099, 1.605, 12.412], [9.878, 3.894, 13.856], [4.17, 3.727, 15.617], [10.099, 10.301, 13.01], [8.614, 2.654, 14.153], [1.356, 8.769, 15.023], [5.415, 2.338, 13.678], [4.685, 7.062, 18.771], [0.966, 7.338, 19.877], [6.966, 7.45, 15.404], [8.704, 1.645, 17.936], [-0.324, 0.522, 18.086], [9.2, 4.071, 16.682], [10.542, 8.979, 12.025], [9.121, 5.424, 14.18], [6.008, 8.876, 15.568], [7.623, 3.012, 16.57], [6.118, 0.572, 11.79]]}, "run_times": ["melt and quench of 2 cells with the learned potential PET-MAD, 64 runs (169 atoms): 3,325 to 6,371 s each on 4 vCPUs (AMD EPYC, Intel Xeon).", "r²SCAN relaxation, 128 runs (169 atoms): 109 to 1,990 s each on 16 vCPUs (AMD EPYC, Intel Xeon).", "HSE06 single point, 4 runs (169 atoms): 419 to 728 s each on 16 vCPUs (AMD EPYC, Intel Xeon)."]}